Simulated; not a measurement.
{"formula": "RbLiNpBr6", "space_group": "P-31c", "property": "magnetic ordering temperature, exchange couplings and magnons", "method": {"name": "r²SCAN+U (U = 1 eV on Np) fit to collinear orders' energies, with a classical Monte Carlo", "program": "The DFT code and UppASD 6.0.2", "known_error": "Our tests had too few crystals with such spins to give its error."}, "notes": ["These values belong to the calculated collinear order, which may well not be the real one, and another order would have others.", "The couplings are from the energies of collinear orders, with the relaxed crystal held. 9 runs were made, in cells of up to 36 atoms. The k-meshes have 8 to 32 points.", "The remaining notes are on the crystal's structure and ground state.", "The ground state's moments on neptunium are the spins alone, without the orbital moments that spin–orbit coupling brings. The real moments on neptunium, and their order, may be quite different, or they may vanish.", "With spin–orbit coupling a gap in r²SCAN+U is usually too narrow, so it needn't be nearer the real one than the gap without.", "r²SCAN+U can choose the wrong magnetic order, or give one to a crystal that really has none."], "caution": "Some of these results are doubtful; see the notes after them.", "values": {"curie_temperature_K": null}, "structure": {"cell": {"a": 7.128, "c": 15.408}, "sites": [["Rb", "2b", 0, 0, 0], ["Li", "2c", "1/3", "2/3", 0.25], ["Np", "2d", "2/3", "1/3", 0.25], ["Br", "12i", -0.0007, 0.3638, 0.647]], "relaxed_in": "r²SCAN+U (U = 1 eV on Np)", "starting_structure": "a calculated one from the Alexandria database"}, "ground_state": {"method": "r²SCAN+U", "program": "dft", "energy_above_hull_meV_per_atom": 16, "magnetic_order": "ferromagnetic", "kind_of_order_is_decided_in_this_method": false}, "notes_on_the_results": {"notes": ["The fit is too poor for any of the figures below to be given as a value. Such a misfit comes from couplings of more than two spins, from orbitals that are filled differently in different orders, or from longer couplings than could be fitted.", "They are fitted to E = −Σ J e·e over pairs of unit vectors, so a positive J favours parallel spins. There are 2 couplings, out to 8.7 Å, which take in those of longer bonds. The fit misses the energies by 0.00 meV per spin, where those energies span 0.02 meV per spin. The spins are Np 3.0 μB, by the orders' net moments. Spin–orbit coupling is left out, and the functional describes the f moments of Np badly, so what follows may be far from the truth.", "No coupling reaches 0.01 meV, so its spins are as good as free, and there are no values.", "The remaining notes are on the crystal's structure and ground state.", "The magnetic order is undecided, since the lowest states are too close to rank with confidence. The spins lie 7.1 Å or more apart and hardly couple, so they would be paramagnetic at all but the lowest temperatures."]}, "run_times": {"this_property": ["r²SCAN+U single point, 2 runs (18 atoms, 32 k-points, spin-polarised): 81 to 88 s each on 4 vCPUs (Intel Xeon).", "r²SCAN+U single point, 7 runs (36 atoms, spin-polarised): from 25 s (16 k-points) to 1.9 min (12 k-points) on 16 vCPUs, summing to 6.2 min.", "Together these used 1.9 vCPU-hours."]}}